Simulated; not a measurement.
{"film": "amorphous In–Zn oxide (In:Zn = 5:1)", "defect": "one added H", "method": "Plane-wave PAW DFT in VASP 6.6.1, with the potentials In_d, Ga_d_GW, Zn, O and H, at 450 eV, in a periodic amorphous cell of about 72 metal atoms, made self-consistent at the one k-point (¼, ¼, ¼). Each run begins with a rough one in PBEsol, which in a charged cell gives a BRMIX warning, as it starts from neutral atoms. Every run is a single point at a structure that r²SCAN relaxed in our DFT code, in a cell that a learned potential had quenched. A defect's structure is a minimum from a search about one site. It needn't be the lowest there, nor its charge the stable one. The cell has one defect for about 100 O, and a uniform background cancels any charge. Its O are matched to the perfect film's by the least movement, which also names any vacant site, and a distance from the defect is from the nearest of that site and its H. The O K edge is the absorption of X-rays by one O's 1s electron, in the dipole approximation, as the mean of three polarisations. The cell is made self-consistent, without spin, with a whole 1s electron or half of one taken from that O and from the cell, in the meta-GGA r²SCAN or LAK. With that density held, the empty levels are found at four special k-points. A line's energy is its level, plus the cost in total energy of the whole hole in the same functional, plus one constant for each method, which puts crystalline ZnO's highest peak at 537.6 eV, the median of seven published spectra, which span 1.1 eV. Lines are Gaussians, 1 eV wide at half height, and there are no vibrations or excitations of a second electron. Everything is for 528 to 548 eV. The edge is where the cross-section first reaches 0.25 Mb, the mean energy is weighted by it, and a peak is a maximum that stands out by 3% of the highest. An initial-state shift is the depth of r²SCAN's 1s level with no hole, less the mean in the perfect cell. For that, the levels of the half of the atoms that lie furthest from the defect are aligned with the perfect cell's. The O is the hydroxyl's, or at a vacancy the one within 4 Å whose level the vacancy changes most, up or down. It's compared with the O at the same site of the perfect film. A film's spectrum would be the mean over all its O. The initial-state shifts aren't corrected for the charged defect's periodic images or background. In, Ga and Zn count as bonded to O within 2.65, 2.35 and 2.5 Å, and to H within 2.45, 2.2 and 2.25, and H to O within 1.3.", "film's_making": "The film is modelled by 7 cubic, periodic and stoichiometric cells of 174 atoms, with no surface and no hydrogen of their own. A learned potential cooled each from a melt, at 30 K/ps from 1,900 to 700 K, at no pressure. Most compositions were cooled more slowly, but those like this one then tend to crystallise. 1 more of this film's cells was dropped for beginning to crystallise. r²SCAN relaxed the cells to zero pressure, though a cube keeps a shear stress of about 1 GPa, and aged them: it put a vacancy (neutral, and +2) or a proton at each O, or a hydride beside each metal atom, relaxed, undid that and relaxed again, and kept any form that was over 0.04 eV lower with no O–O or metal–metal bond. A wider search can still find lower ones. A sputtered or ALD film isn't made so, and its structure may differ.", "known_errors": "At three sites in r²SCAN with a whole hole, a 3×3×3 mesh in place of the four k-points changed the cross-section by 1% on average, and moved the edge and peaks by at most 0.1 eV, though a faint peak can come or go. No larger cell was tried, and no second code has repeated a spectrum.", "lab_check": "Six measured peaks of crystalline β-Ga₂O₃, In₂O₃ and Mg(OH)₂ were compared with our nearest ones. On the scale that we had fixed beforehand, from the highest peaks of ZnO and MgO, r²SCAN's with a whole hole were 1.0 eV off on average, or 30% of the peaks' spacing, which misses our bar of 15%. That matched different peaks of MgO, so after seeing the spectra we set the scale here on ZnO alone. On it the miss is 0.5 eV (15%) with a whole hole in either functional, which is no fresh test. Half a hole does as well on the oxides, but gives no separate first peak in the hydroxide. The heights weren't checked, and we found no measured spectrum of a film like these or of a defect.", "series": "O K edges: added H atoms in amorphous In–Zn oxide (In:Zn = 5:1)", "cell": {"name": "cell 5, site 153", "atoms_with_no_defect": "In60 Zn12 O102", "side_Å": 13.24, "film's_density_g/cm³": 6.63}, "charge": "+1", "hydrogen_is": "a hydroxyl", "atoms_within_4_Å_of_the_defect_or_described_below,_by_their_numbers_in_this_cell,_xyz_in_Å": "H 174: 0.00 0.00 0.00; O 153: -0.08 -0.45 -0.90; O 126: -0.38 0.81 1.29; In 42: -2.37 -0.06 -1.09; O 109: 2.13 -0.80 1.27; In 44: 1.14 -2.39 -0.68; In 29: 0.54 0.92 -2.59; In 18: -1.02 2.63 0.54; In 53: 1.33 0.57 2.60; In 45: -1.81 -0.26 2.43; O 173: 2.54 0.85 -1.85; O 128: 0.08 2.82 -1.69; O 144: -2.43 2.06 -0.90; O 159: -0.21 -3.27 0.65; In 1: 3.42 0.10 -0.12; O 103: -3.31 0.17 0.89; O 129: -1.49 0.11 -3.14; O 89: 0.08 -0.85 3.48; O 170: -2.99 -2.02 -0.64; O 157: 3.14 -1.75 -1.19; O 95: 0.05 -2.94 -2.41; O 84: -2.09 -2.25 2.30", "O": "atom 153", "is": "a hydroxyl's O", "neighbours_(and_how_many_O_each_metal_has)": "In at 2.26 Å (6 O), In at 2.30 Å (5 O), In at 2.33 Å (6 O); H at 1.007 Å", "from_the_defect_Å": 1.01, "in_the_perfect_film": "In at 2.16 Å (6 O), In at 2.16 Å (6 O), In at 2.18 Å (6 O)", "moved_from_there_Å": 0.09, "initial-state_shift_in_r²SCAN_eV": 0.74, "of_which_the_change_from_the_perfect_film_eV": 1.16, "absorption_in_the_perfect_film": {"cross-section_in_Mb_at_every_0.5_eV_from_528_eV": {"r²SCAN, whole hole": "0.00 0.00 0.00 0.01 0.05 0.15 0.33 0.56 0.78 0.94 0.88 0.74 0.62 0.54 0.55 0.57 0.58 0.64 0.72 0.72 0.68 0.65 0.65 0.59 0.49 0.41 0.38 0.36 0.32 0.31 0.33 0.34 0.30 0.26 0.26 0.31 0.36 0.37 0.36 0.38 0.41", "r²SCAN, half a hole": "0.00 0.00 0.02 0.05 0.12 0.23 0.37 0.55 0.81 0.95 0.95 0.90 0.74 0.64 0.66 0.66 0.70 0.80 0.87 0.86 0.82 0.83 0.84 0.77 0.64 0.54 0.48 0.41 0.37 0.39 0.42 0.39 0.32 0.29 0.33 0.38 0.40 0.39 0.41 0.45 0.43", "LAK, whole hole": "0.00 0.00 0.00 0.01 0.05 0.16 0.34 0.56 0.77 0.92 0.85 0.74 0.65 0.57 0.54 0.54 0.56 0.63 0.71 0.70 0.65 0.63 0.63 0.58 0.48 0.41 0.37 0.35 0.32 0.30 0.32 0.33 0.30 0.26 0.26 0.32 0.36 0.37 0.36 0.37 0.40"}, "peaks_in_eV_(and_Mb)": {"r²SCAN, whole hole": "532.6 (0.95), 537.3 (0.73)", "r²SCAN, half a hole": "532.6 (0.96), 537.1 (0.88), 543.0 (0.42)", "LAK, whole hole": "532.5 (0.92), 537.2 (0.71)"}, "edge_eV": {"r²SCAN, whole hole": 530.8, "r²SCAN, half a hole": 530.59, "LAK, whole hole": 530.79}, "mean_energy_eV": {"r²SCAN, whole hole": 537.96, "r²SCAN, half a hole": 538.01, "LAK, whole hole": 537.95}}, "absorption_with_the_defect": {"cross-section_in_Mb_at_every_0.5_eV_from_528_eV": {"r²SCAN, whole hole": "0.00 0.00 0.00 0.00 0.00 0.00 0.00 0.02 0.07 0.19 0.37 0.58 0.79 0.84 0.67 0.52 0.47 0.51 0.59 0.70 0.92 1.15 1.25 1.18 1.16 1.09 0.88 0.65 0.47 0.39 0.34 0.29 0.27 0.31 0.35 0.32 0.27 0.25 0.29 0.36 0.38", "r²SCAN, half a hole": "0.00 0.00 0.00 0.00 0.00 0.01 0.02 0.06 0.12 0.23 0.37 0.57 0.80 0.85 0.76 0.59 0.49 0.52 0.58 0.63 0.74 0.86 0.89 0.86 1.00 1.24 1.45 1.33 0.97 0.71 0.53 0.41 0.41 0.47 0.47 0.38 0.30 0.31 0.38 0.42 0.42", "LAK, whole hole": "0.00 0.00 0.00 0.00 0.00 0.00 0.00 0.01 0.06 0.16 0.33 0.54 0.75 0.85 0.72 0.56 0.50 0.52 0.58 0.68 0.91 1.14 1.22 1.15 1.08 1.03 0.86 0.65 0.48 0.40 0.36 0.31 0.27 0.29 0.34 0.33 0.28 0.25 0.27 0.34 0.38"}, "peaks_in_eV_(and_Mb)": {"r²SCAN, whole hole": "534.3 (0.85), 539.0 (1.25), 545.0 (0.35)", "r²SCAN, half a hole": "534.4 (0.86), 541.1 (1.46), 544.7 (0.48)", "LAK, whole hole": "534.4 (0.85), 539.0 (1.22), 545.2 (0.35)"}, "edge_eV": {"r²SCAN, whole hole": 532.69, "r²SCAN, half a hole": 532.57, "LAK, whole hole": 532.78}, "mean_energy_eV": {"r²SCAN, whole hole": 539.24, "r²SCAN, half a hole": 539.7, "LAK, whole hole": 539.25}}, "change_from_the_perfect_film_eV": {"edge": {"r²SCAN, whole hole": 1.88, "r²SCAN, half a hole": 1.98, "LAK, whole hole": 2.0}, "mean energy": {"r²SCAN, whole hole": 1.28, "r²SCAN, half a hole": 1.69, "LAK, whole hole": 1.3}}, "run_times": ["r²SCAN ground state, with core levels and field gradients, in VASP, 2 runs (174 to 175 atoms): 475 to 561 s each on 16 vCPUs (AMD EPYC).", "r²SCAN single point with a core hole, and its absorption at that density, in VASP, 2 runs (174 to 175 atoms): 1,589 to 2,404 s each on 16 vCPUs (Intel Xeon).", "r²SCAN single point with half a core hole, and its absorption at that density, in VASP, 2 runs (174 to 175 atoms): 1,986 to 2,128 s each on 16 vCPUs (AMD EPYC, Intel Xeon).", "LAK single point with a core hole, and its absorption at that density, in VASP, 2 runs (174 to 175 atoms): 2,184 to 2,812 s each on 16 vCPUs (AMD EPYC).", "LAK ground state, with core levels and field gradients, in VASP, 2 runs (174 to 175 atoms): 561 to 847 s each on 16 vCPUs (AMD EPYC)."]}